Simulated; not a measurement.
{"formula": "FeRh4Pt", "space_group": "P4/mmm", "property": "electric field gradients and quadrupole couplings", "method": {"name": "r²SCAN", "program": "dft", "known_error": "These runs use the DFT code's usual PAW data, as the ground state did."}, "notes": ["The gradients are for atoms at rest. Vzz is the tensor's principal value of largest size. A site's number counts its element's sites in the structure's order.", "Spin–orbit coupling is left out, which can move the gradients at and beside Pt. In our tests it moved some heavy elements' by next to nothing, and Bi's in Bi₂Se₃ by over half.", "We haven't compared a gradient at Pt with measurement, so the known error doesn't cover it.", "The gradients are those of the magnetic state, whose order, uneven filling of the orbitals or slight distortion can give a site a gradient or an asymmetry that the structure's symmetry forbids. Where it makes a site's atoms differ, the largest is given.", "The remaining notes are on the crystal's structure and ground state.", "r²SCAN puts the magnetic metals Cr, Fe and Co too low in energy beside many of their compounds, so one that has been made can seem unstable, most of all where that element is among its competing phases.", "r²SCAN can give a metal moments that are too large, or that the real one lacks, and can choose the wrong order."], "caution": "Some of these results are doubtful; see the notes after them.", "structure": {"cell": {"a": 2.715, "c": 11.22}, "sites": [["Fe", "1a", 0, 0, 0], ["Rh", "2g", 0, 0, 0.3246], ["Rh", "2h", 0.5, 0.5, 0.1559], ["Pt", "1d", 0.5, 0.5, 0.5]], "relaxed_in": "r²SCAN", "starting_structure": "a calculated one from the Alexandria database"}, "values": {"sites": {"Fe": {"Vzz_1e21_V_per_m2": -2.63, "asymmetry": 0.0}, "Rh1": {"Vzz_1e21_V_per_m2": -1.1, "asymmetry": 0.0}, "Rh2": {"Vzz_1e21_V_per_m2": 0.62, "asymmetry": 0.0}, "Pt": {"Vzz_1e21_V_per_m2": 1.76, "asymmetry": 0.0, "Vzz_axis": "along c"}}}, "ground_state": {"method": "r²SCAN", "program": "dft", "energy_above_hull_meV_per_atom": 92, "magnetic_order": "antiferromagnetic"}, "notes_on_the_results": {"notes": ["At Pt, a coarser mesh of k-points changes the gradient by 17%.", "By Löwdin's projections in the DFT code, Pt's d orbitals hold 8.86 electrons, and dxy + dx²−y² − (dxz + dyz)/2 − dz² is −0.01, with z along the axis of Vzz. These counts move charge from anions to cations, so they compare only between sites with like neighbours, and to about 0.03 electron. A positive imbalance makes Vzz more positive, but uneven p orbitals, which aren't counted, often outweigh it.", "The gradient at Pt is what is left of large parts that cancel.", "At Fe, Rh1 and Rh2, a coarser mesh of k-points may change the gradient by up to a quarter, or by 0.04 × 10²¹ V/m² where it is small."]}, "run_times": {"this_property": ["r²SCAN single point with electric field gradients (12 atoms, 1,152 k-points, spin-polarised): 99 s on 16 vCPUs (Intel Xeon).", "r²SCAN single point with electric field gradients on a coarser k-mesh as a check (12 atoms, 675 k-points, spin-polarised): 3.0 min on 4 vCPUs (Intel Xeon).", "r²SCAN single point (12 atoms, 675 k-points, spin-polarised): 24 s on 16 vCPUs (Intel Xeon).", "Together these used 45 vCPU-minutes."]}}